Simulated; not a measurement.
{"formula": "InSb", "space_group": "F-43m", "property": "a dopant's or impurity's charge states, levels and formation energy", "of": {"defect": "Re on In's site"}, "series": ["Guests on In's site in InSb (F-43m)", "Re on In's site in different crystals"], "results": {"r²SCAN+rVV10": {"method": {"name": "r²SCAN+rVV10 supercell at one k-point, searched from several starting structures in PBEsol, corrected for its size, and set against HSE06's band edges, with the energies of the states that are stable or nearly so from a larger supercell of 128 atoms at four k-points", "program": "VASP 6.6.1 for the supercells and the alignment of the band edges, and our DFT code for the host's permittivities, gap in HSE06 and competing phases, with our own scripts for the search, the relaxations and the size correction", "known_error": "As it's run here, against 33 measured levels of 4d and 5d metals on a site (21 in Si or Ge), this method was 0.18 eV off on average, or 14% of the gap (35% at worst), and mostly too high, where guessing mid-gap is 26% off. Any that it didn't find in the gap (5) count as at its edge. That passed our mark. For impurities of all sorts it missed our pass mark in Ge, since it lacked over a fifth of the levels and it often mistook the change from one guest to another: 29 levels were 24% of the gap off on average, and mostly too high. The tests of the method as it's run here weren't blind: the calculation, and our rules for which values count, were refined after results on those cases had been seen, though nothing was fitted to them. Formation energies were checked only for 8 interstitial 3d metals in Si, and were 0.43 eV (16%) from measured ones on average, and mostly too low.", "formation_energies": "They are VASP's, all raised by 0.09 eV, which is our DFT code's difference from it on single points at a charge of 0, each with its own elements. That is because VASP's PAW files here are lighter."}, "values": {"host_band_gap_in_HSE06_eV": 0.36, "stable_charges": [1, 0], "transition_levels": [{"charges": "+1/0", "above_valence_band_eV": 0.13, "below_conduction_band_eV": 0.23}], "formation_energy_with_fermi_level_at_valence_band_top_eV": {"+2": 3.12, "+1": 3.06, "0": 3.2, "-1": 4.03}, "formation_energy_with_fermi_level_in_mid_gap_eV": 3.2, "growth_for_these_energies": {"favours_the_defect": "most", "chemical_potentials_from_elements_at_0_K_eV": {"Re": 0.0, "In": -0.41}, "in_equilibrium_with": ["elemental Re", "elemental Sb"]}}, "bader_charges": {"method": "Bader's partition of r²SCAN+rVV10's density in our DFT code, on VASP's structures and spins, in units of e. They are usually much smaller than formal charges.", "by_the_cell's_charge": {"+1": {"guest": 0.04, "atom_that_it_replaces": 0.53, "nearest_neighbours": [{"element": "Sb", "count": 4, "mean_charge": -0.35, "in_the_perfect_crystal": -0.53}]}, "0": {"guest": 0.0, "atom_that_it_replaces": 0.53, "nearest_neighbours": [{"element": "Sb", "count": 4, "mean_charge": -0.35, "in_the_perfect_crystal": -0.53}]}}}, "second_code": {"method": "Our DFT code repeated the stable states in r²SCAN+rVV10 as single points on VASP's structures and spins, with its own PAW files and its own energies of the elements. It then searched each for a lower electronic state, with the spin free and the atoms held. The structures, the band edges, any change in a larger supercell and any hydrogen-like estimate are taken from the first calculation, so those aren't checked.", "levels_above_valence_band": {"(+1/0)": {"VASP_eV": 0.13, "dft_eV": 0.15, "difference_as_percent_of_the_gap": 3.6}}, "formation_energy_from_the_elements_in_mid_gap": {"VASP_eV": 3.51, "dft_eV": 3.6, "difference_as_percent": 2.6}, "search_by_charge": {"+1": "It found no state more than 0.05 eV lower.", "0": "It found no state more than 0.05 eV lower."}}}, "HSE06": {"method": {"name": "HSE06 supercell at one k-point, with the atoms relaxed from where r²SCAN+rVV10 left them after a search in PBEsol, and also from where the other hybrid did, and corrected for its size, with r²SCAN+rVV10's changes of energy in a larger supercell of 128 atoms at four k-points", "program": "Our DFT code, after the semilocal runs in VASP 6.6.1, with our own scripts for the search, the relaxations and the size correction", "known_error": "As it's run here, against 33 measured levels of 4d and 5d metals on a site (21 in Si or Ge), this method was 0.12 eV off on average, or 10% of the gap (32% at worst), and mostly too high, where guessing mid-gap is 26% off. Any that it didn't find in the gap (6) count as at its edge. That passed our mark. For impurities of all sorts it missed our pass mark in Ge, since it lacked over a fifth of the levels and it often mistook the change from one guest to another: 30 levels were 24% of the gap off on average, and mostly too high. The tests of the method as it's run here weren't blind: the calculation, and our rules for which values count, were refined after results on those cases had been seen, though nothing was fitted to them."}, "values": {"host_band_gap_eV": 0.36, "stable_charges": [1, 0], "transition_levels": [{"charges": "+1/0", "above_valence_band_eV": 0.03, "below_conduction_band_eV": 0.33}]}}, "DD-RSH-CAM": {"method": {"name": "DD-RSH-CAM supercell at one k-point, with the atoms relaxed from where r²SCAN+rVV10 left them after a search in PBEsol, and also from where the other hybrid did, and corrected for its size, with r²SCAN+rVV10's changes of energy in a larger supercell of 128 atoms at four k-points", "program": "Our DFT code, after the semilocal runs in VASP 6.6.1, with our own scripts for the search, the relaxations and the size correction", "known_error": "As it's run here, against 31 measured levels of 4d and 5d metals on a site (21 in Si or Ge), this method was 0.17 eV off on average, or 13% of the gap (32% at worst), and mostly too high, where guessing mid-gap is 25% off. Any that it didn't find in the gap (6) count as at its edge. That passed our mark. It gave no value for 2 more. For impurities of all sorts it missed our pass mark in Ge, since it lacked over a fifth of the levels and it often mistook the change from one guest to another: 30 levels were 23% of the gap off on average, and mostly too high. The tests of the method as it's run here weren't blind: the calculation, and our rules for which values count, were refined after results on those cases had been seen, though nothing was fitted to them."}, "values": {"host_band_gap_eV": 0.44, "stable_charges": [1, 0], "transition_levels": [{"charges": "+1/0", "above_valence_band_eV": 0.15, "below_conduction_band_eV": 0.29}]}}}, "agreement": "The functionals r²SCAN+rVV10, HSE06 and DD-RSH-CAM agree that this defect can turn positive (a donor level), and that it is stable at a charge of +1 and 0. A level counts here however deep it is, and needn't dope the crystal. The one level that can be compared is (+1/0): r²SCAN+rVV10, HSE06 and DD-RSH-CAM put it 36%, 8% and 34% of the way up their gaps, and differ by 28% of the gap. These results aren't independent: the hybrids start from r²SCAN+rVV10's structures and spins, or from each other's, and try no other charge, and r²SCAN+rVV10 takes HSE06's band edges. At a charge of +1 their spins differ, with a net moment of 1 μB in r²SCAN+rVV10, 1 μB in HSE06 and 3 μB in DD-RSH-CAM.", "formation_energy_from_the_elements_in_mid_gap": {"about": "The guest comes from its element at 0 K, and any atom that it replaces returns to its own, so no compound limits their chemical potentials. The Fermi level is in the middle of HSE06's gap, and each method has its own lowest charge there. The elements have r²SCAN's structures and magnetic orders in each method, but for weak moments and moves worth under 0.05 eV, and any change that r²SCAN found in a larger supercell is added in each. Unless it's noted otherwise, the r²SCAN and rev-vdW-DF2 values are VASP's, shifted by our DFT code's difference from it on single points in r²SCAN. The HSE06 value comes from the same code and supercells as its levels, with no dispersion forces. The rev-vdW-DF2 value comes from single points in VASP on r²SCAN's structures and spins, at each charge within 0.5 eV of the lowest in r²SCAN. HSE06's and rev-vdW-DF2's formation energies haven't been checked against measurements. HSE06's value rests on elemental Re, and a hybrid is poorly suited to a metal with partly filled d bands.", "r²SCAN+rVV10": {"program": "VASP, shifted towards our DFT code", "charge": 0, "energy_eV": 3.6}, "HSE06": {"program": "our DFT code", "charge": 0, "energy_eV": 3.54, "by_charge_with_fermi_level_at_valence_band_top_eV": {"+1": 3.51, "0": 3.54}}, "rev-vdW-DF2": {"program": "VASP, shifted towards our DFT code", "charge": 0, "energy_eV": 3.29}, "agreement": {"on_the_sign": "they agree", "spread_eV": 0.31, "spread_as_percent_of_the_mean_size": 9}}, "explaining_quantities": {"about": "These are for the first supercell, and the charges that came out stable, except those whose energy is only an estimate. Each functional relaxes from the last one's structure, and stops once it's predicted to gain under 8 meV more (16 in r²SCAN, after its first step), so distances may be a few hundredths of an Å off its own minimum, or still the last one's. One k-point can split bonds that should be equal, by as much as 6% for a soft centre in a narrow gap, and so a splitting of that size doesn't show a real distortion. A guest's move off its site may be false too. Orbitals are Kohn–Sham ones at the supercell's one k-point, which misses the band edges, and count from that functional's own valence-band top with no correction for the cell's charge, so they aren't transition levels. The nearest atoms needn't all be bonded.", "host_band_edges_on_r²SCAN+rVV10's_structure_with_the_mean_potentials_aligned": {"r²SCAN+rVV10": {"valence_band_top_eV": 0.0, "conduction_band_bottom_eV": 0.11}, "HSE06": {"valence_band_top_eV": -0.2, "conduction_band_bottom_eV": 0.16}}, "host_static_permittivity_in_HSE06_principal_values": [16.0, 16.0, 16.0], "r²SCAN+rVV10": {"moments_and_shares": "within VASP's atomic spheres", "nearest_atoms_of_the_replaced_atom_Å": {"Sb": [2.82, 2.82, 2.82, 2.82]}, "by_charge": {"+1": {"nearest_atoms_Å": {"Sb": [2.6, 2.6, 2.61, 2.62]}, "guest_off_its_site_Å": 0.05, "largest_move_of_a_host_atom_Å": 0.26, "the_cell's_moment_μB": 1, "moment_on_the_guest_μB": 0.74, "highest_filled_orbital": {"eV": -0.17, "percent_on_the_guest": 58}, "lowest_empty_orbital": {"eV": 0.12, "percent_on_the_guest": 62}}, "0": {"nearest_atoms_Å": {"Sb": [2.6, 2.6, 2.6, 2.6]}, "guest_off_its_site_Å": 0.05, "largest_move_of_a_host_atom_Å": 0.25, "the_cell's_moment_μB": 0, "highest_filled_orbital": {"eV": -0.09, "percent_on_the_guest": 53}, "lowest_empty_orbital": {"eV": 0.52, "percent_on_the_guest": 43}}}}, "HSE06": {"moments_and_shares": "Hirshfeld's and Voronoi's, in our DFT code", "nearest_atoms_of_the_replaced_atom_Å": {"Sb": [2.82, 2.82, 2.82, 2.82]}, "by_charge": {"+1": {"nearest_atoms_Å": {"Sb": [2.61, 2.61, 2.62, 2.62]}, "guest_off_its_site_Å": 0.06, "largest_move_of_a_host_atom_Å": 0.25, "the_cell's_moment_μB": 1, "moment_on_the_guest_μB": 0.83, "highest_filled_orbital": {"eV": -0.31, "percent_on_the_guest": 8}, "lowest_empty_orbital": {"eV": 0.54, "percent_on_the_guest": 48}}, "0": {"no_atom_moved_in_this_functional": true, "nearest_atoms_Å": {"Sb": [2.6, 2.6, 2.6, 2.6]}, "guest_off_its_site_Å": 0.05, "largest_move_of_a_host_atom_Å": 0.25, "the_cell's_moment_μB": 0, "highest_filled_orbital": {"eV": -0.22, "percent_on_the_guest": 23}, "lowest_empty_orbital": {"eV": 0.89, "percent_on_the_guest": 32}}}}, "DD-RSH-CAM": {"moments_and_shares": "Hirshfeld's and Voronoi's, in our DFT code", "nearest_atoms_of_the_replaced_atom_Å": {"Sb": [2.82, 2.82, 2.82, 2.82]}, "by_charge": {"+1": {"nearest_atoms_Å": {"Sb": [2.65, 2.66, 2.66, 2.66]}, "guest_off_its_site_Å": 0.01, "largest_move_of_a_host_atom_Å": 0.19, "the_cell's_moment_μB": 3, "moment_on_the_guest_μB": 2.61, "highest_filled_orbital": {"eV": -0.28, "percent_on_the_guest": 3}, "lowest_empty_orbital": {"eV": 0.56, "percent_on_the_guest": 27}}, "0": {"nearest_atoms_Å": {"Sb": [2.59, 2.59, 2.6, 2.6]}, "guest_off_its_site_Å": 0.06, "largest_move_of_a_host_atom_Å": 0.26, "the_cell's_moment_μB": 0, "highest_filled_orbital": {"eV": -0.25, "percent_on_the_guest": 9}, "lowest_empty_orbital": {"eV": 0.9, "percent_on_the_guest": 31}}}}}, "structure": {"host": {"relaxed_in": "r²SCAN+rVV10", "relaxed_by": "our DFT code", "cell": {"a": 6.521}, "sites": [["In", "4a", 0, 0, 0], ["Sb", "4c", 0.25, 0.25, 0.25]], "starting_structure": "a measured one from the Crystallography Open Database"}, "defect_in_r²SCAN+rVV10": {"supercell_vectors_Å": [[9.781, 0.0, -9.781], [0.0, 9.781, -9.781], [9.781, 9.781, 0.0]], "the_16_nearest_atoms_from_the_guest_by_charge_Å": {"+1": [["Sb", -1.47, 1.55, -1.48], ["Sb", 1.48, 1.54, 1.48], ["Sb", -1.52, -1.47, 1.53], ["Sb", 1.54, -1.47, -1.52], ["In", -3.25, -3.19, -0.01], ["In", -0.02, -3.19, -3.26], ["In", 3.26, -3.19, 0.03], ["In", 0.04, -3.19, 3.27], ["In", -3.23, 0.07, -3.24], ["In", -3.25, 0.08, 3.25], ["In", 3.26, 0.08, -3.24], ["In", 3.25, 0.07, 3.25], ["In", -3.24, 3.31, 0.03], ["In", 3.25, 3.31, -0.03], ["In", 0.05, 3.33, -3.26], ["In", -0.03, 3.32, 3.26]], "0": [["Sb", -1.52, -1.47, 1.52], ["Sb", 1.52, -1.47, -1.51], ["Sb", -1.48, 1.54, -1.48], ["Sb", 1.49, 1.54, 1.49], ["In", -3.24, -3.19, 0.0], ["In", 0.0, -3.19, 3.25], ["In", 0.01, -3.19, -3.24], ["In", 3.25, -3.19, 0.01], ["In", -3.23, 0.06, -3.23], ["In", 3.24, 0.07, 3.24], ["In", 3.25, 0.06, -3.24], ["In", -3.24, 0.06, 3.24], ["In", 0.01, 3.28, -3.23], ["In", -0.01, 3.28, 3.23], ["In", 3.23, 3.28, 0.0], ["In", -3.23, 3.28, 0.01]]}}}, "notes": {"on all the methods": ["Charges from +4 to −4 were calculated, in a supercell of 54 atoms whose images lie 13.8 Å apart. There, at one mean-value k-point, away from Γ, VASP relaxed 52 defect structures with PBEsol, and then, with r²SCAN+rVV10, the best at each charge that the defect held. A relaxation stops, often at its first step in the second functional, once it is predicted to gain under 4 meV more in the first or 8 meV in the second (16 after its first step), and that gain is counted. One that runs out of steps may have up to 50 meV left. The size correction (after Kumagai and Oba) uses a static permittivity of 16.0, from our DFT code's perturbation theory with HSE06. That permittivity may not be converged. Of the structures in PBEsol, 16 began from random distortions, at charges of +2, +1, 0 and −1. Where PBEsol left other forms near the best there, the lowest few were relaxed in r²SCAN+rVV10 too. That stage found no clearly lower state that is counted.", "Only the nearest neighbours are listed, so longer bonds may be left out.", "Every value leaves out spin–orbit coupling. It is strong in the 5d shell of Re, so any level or spin that involves that shell is less sure.", "The host was relaxed with its symmetry kept. On a coarser k-mesh that both codes took, VASP's gap with the supercell's PAW files differs from our DFT code's in HSE06 by +0.021 eV (+5.8%), and in DD-RSH-CAM by +0.098 eV (+22.5%). The conduction-band bottom is set by our DFT code's gap, so depths below it from VASP's cells would change by as much against VASP's own.", "DD-RSH-CAM's share of exact exchange comes from the electronic permittivity in HSE06, since r²SCAN nearly closes the gap, and wasn't made self-consistent. Fitted to the screening in the random-phase approximation on r²SCAN's bands, its inverse range is 1.12 Å⁻¹.", "Spin–orbit coupling closes the host's gap in r²SCAN, or nearly does, and may invert its bands, so that gap's change may understate how far the edges move.", "The search can still miss a lower structure. In 91 settled defects of a random sample, twelve further random starting structures at each charge that they held lowered the least energy at some Fermi level by over 0.1 eV in 11, in r²SCAN's first supercell. The median of those falls was 0.4 eV (17% of the gap), and the largest 1.9 eV. Counting unstable charges too, 27 of 424 states fell by over 0.1 eV. This record's values include no such further random structures.", "To scale any error here, 0.1 eV is 28% of this crystal's gap in HSE06. The tests and other runs of ours that the methods' notes cite mostly used earlier builds of the programs."], "on r²SCAN+rVV10": ["Aligned by the mean electrostatic potential, HSE06's valence-band top lies 0.20 eV below r²SCAN+rVV10's, and its conduction-band bottom 0.05 eV above r²SCAN+rVV10's, whose gap is 0.11 eV with the supercell's settings. Spin–orbit coupling is left out, and may narrow that gap by up to a few tenths of an eV. Unless it is said below, a deep level stays put while those edges move, so its depth changes by that edge's shift.", "With r²SCAN+rVV10, VASP also relaxed the states that are stable or nearly so in a larger supercell, of 128 atoms whose images lie 18.4 Å apart, and corrected them likewise. That changed their energies by −0.09 eV at +2, −0.04 eV at +1, −0.02 eV at 0 and +0.16 eV at −1. In that cell they and the perfect crystal were last relaxed with four k-points in place of one, which by itself changed their energies by up to 0.07 eV. The results include those changes, while the structures are the first cell's. Any other charge takes the change of the nearest one that was repeated. Counting from the valence-band top, the first cell alone gave (+1/0) at 0.11 eV.", "No negative state was found to be stable in the gap (though the crossing (0/−1) lies only 0.47 eV inside the conduction band).", "At a charge of +1, with one unpaired electron and 76% of the atoms' spin on one Re, it has 4 Sb at 2.61 Å, where In had 4 Sb at 2.82 Å. At a charge of 0, it has 4 Sb at 2.60 Å, where In had 4 Sb at 2.82 Å.", "Where Re has a partly filled d or f shell, its levels are less sure, since r²SCAN misplaces such a shell. The spin isn't settled, since in the first supercell, with three unpaired electrons the charge of +1 lies only about 0.05 eV higher than with one.", "With the Fermi level at the valence-band top, the formation energy is 4.75 eV at a charge of +4, 5.02 eV at −2, 6.56 eV at −3 and 8.51 eV at −4. By these runs those charges are never stable, and in a larger cell the defect may not keep them.", "At a charge of +2, where it isn't stable, the last carriers may be the band's own, which only so small a cell holds near the defect. The level (+1/0) lies inside r²SCAN's own valence band, and would leave the gap if it moved with that edge to HSE06's.", "The chemical potentials rest on energies at 0 K in r²SCAN+rVV10, by our DFT code, of the elements, the host and any competing phases, each relaxed within its symmetry and searched for lower magnetic states in small cells. Those phases were picked from lists of known and predicted crystals by earlier calculations and learned potentials' estimates, so one may have been missed. Unmeasured cells that seem to be only the host with a little of the guest weren't counted."], "on HSE06": ["Our DFT code then relaxed the perfect cell and 13 of the defect's structures in HSE06, on the same lattice but without dispersion forces. The perfect cell's atoms hardly moved. The valence-band top is the perfect cell's highest level, moved by HSE06's step from its k-point to the true top, and the gap of 0.4 eV is HSE06's by our DFT code. Spin–orbit coupling is left out, and may narrow that gap by up to a few tenths of an eV.", "At each structure's end our DFT code searched for a lower electronic state, with the net spin free. The atoms were held in that search, so it can miss a state that is lower only once they have moved. For the states that count it found none more than 0.03 eV lower.", "At a charge of +1 the defect was also relaxed from the structure and spin that it has in DD-RSH-CAM, which gave no clearly lower state that it holds tightly.", "With r²SCAN+rVV10, VASP also relaxed the states that are stable or nearly so in a larger supercell, of 128 atoms whose images lie 18.4 Å apart, and corrected them likewise. That changed their energies by −0.09 eV at +2, −0.04 eV at +1, −0.02 eV at 0 and +0.16 eV at −1. In that cell they and the perfect crystal were last relaxed with four k-points in place of one, which by itself changed their energies by up to 0.07 eV. HSE06 wasn't run in that cell, and its energies at those charges are given the same changes. Any other charge takes the change of the nearest one that was repeated.", "As the Fermi level rises through the gap, the defect's charge goes from +1 to 0. (+1/0) lies 0.03 eV above the valence-band top and 0.33 eV below the conduction-band bottom. No negative state was found to be stable in the gap (though the crossing (0/−1) lies only 0.46 eV inside the conduction band).", "Counting from the valence-band top, the study from r²SCAN+rVV10's energies, in the same gap, has (+1/0) at 0.13 eV.", "At a charge of +1, with one unpaired electron and 78% of the atoms' spin on one Re, it has 4 Sb at 2.61 Å, where In had 4 Sb at 2.82 Å. At a charge of 0, it has 4 Sb at 2.60 Å, where In had 4 Sb at 2.82 Å.", "In HSE06 some of the charge is in a band at a charge of +4, so that state is left out.", "The defect's own relaxation in HSE06 gained 0.00 eV at +2, 0.00 eV at +1, 0.00 eV at 0, 0.00 eV at −1, 0.00 eV at −2, 0.00 eV at −3 and 0.01 eV at −4.", "Where Re has a partly filled d or f shell, its levels are less sure, since its starting structures and spins come from semilocal functionals, and a hybrid too can misplace such a shell.", "The level (+1/0) lies so near the valence-band top that the charge +1 may not be stable."], "on DD-RSH-CAM": ["Our DFT code then relaxed the perfect cell and 13 of the defect's structures in DD-RSH-CAM, on the same lattice but without dispersion forces. The perfect cell's atoms hardly moved. The valence-band top is the perfect cell's highest level, moved by DD-RSH-CAM's step from its k-point to the true top, and the gap of 0.4 eV is DD-RSH-CAM's by our DFT code. Spin–orbit coupling is left out, and may narrow that gap by up to a few tenths of an eV. DD-RSH-CAM's share of exact exchange falls from 100% at short range to 7% at long range, which is the inverse of the crystal's electronic permittivity, and is half way between at 0.4 Å.", "At each structure's end our DFT code searched for a lower electronic state, with the net spin free. The atoms were held in that search, so it can miss a state that is lower only once they have moved. At a charge of +4 it found a state 0.46 eV lower, with a net moment of 2.0 μB, which isn't counted, since a carrier is in a band or a wide orbital there, which gains too much by exchange with itself in so small a cell. At a charge of +1 the state that counts is that search's, with three unpaired electrons, and lies 0.11 eV below the state with one unpaired electron from which the search began, which is part of its gain on relaxing.", "At a charge of +1 the defect was also relaxed from the structure and spin that it has in HSE06, which gave no clearly lower state that it holds tightly.", "With r²SCAN+rVV10, VASP also relaxed the states that are stable or nearly so in a larger supercell, of 128 atoms whose images lie 18.4 Å apart, and corrected them likewise. That changed their energies by −0.09 eV at +2, −0.04 eV at +1, −0.02 eV at 0 and +0.16 eV at −1. In that cell they and the perfect crystal were last relaxed with four k-points in place of one, which by itself changed their energies by up to 0.07 eV. DD-RSH-CAM wasn't run in that cell, and its energies at those charges are given the same changes. Any other charge takes the change of the nearest one that was repeated.", "As the Fermi level rises through the gap, the defect's charge goes from +1 to 0. (+1/0) lies 0.15 eV above the valence-band top and 0.29 eV below the conduction-band bottom. No negative state was found to be stable in the gap (though the crossing (0/−1) lies only 0.38 eV inside the conduction band).", "Counting from the valence-band top, the study from r²SCAN+rVV10's energies, in HSE06's gap of 0.4 eV, has (+1/0) at 0.13 eV. That puts (+1/0) 0.23 eV below HSE06's conduction-band bottom.", "At a charge of +1, with three unpaired electrons and 82% of the atoms' spin on one Re, it has 4 Sb at 2.66 Å, where In had 4 Sb at 2.82 Å. At a charge of 0, it has 4 Sb at 2.60 Å, where In had 4 Sb at 2.82 Å.", "The defect's own relaxation in DD-RSH-CAM gained 0.02 eV at +4, 0.01 eV at +2, 0.12 eV at +1, 0.00 eV at 0, 0.00 eV at −1, 0.01 eV at −2, 0.00 eV at −3 and 0.01 eV at −4.", "Where Re has a partly filled d or f shell, its levels are less sure, since its starting structures and spins come from semilocal functionals, and a hybrid too can misplace such a shell."]}, "run_times": ["HSE06 single point, with a search for lower states, in our DFT code (54 atoms): 862 s on 8 vCPUs (Intel Xeon).", "HSE06 relaxation, with a search for lower states, in our DFT code, 14 runs (54 atoms): 262 to 4,554 s each on 8 vCPUs (AMD EPYC, Intel Xeon).", "HSE06 band edges of the host in our DFT code (2 atoms): 27 s on 16 vCPUs (Intel Xeon).", "DD-RSH-CAM single point, with a search for lower states, in our DFT code (54 atoms): 407 s on 8 vCPUs (Intel Xeon).", "DD-RSH-CAM relaxation, with a search for lower states, in our DFT code, 14 runs (54 atoms): 444 to 7,255 s each on 8 vCPUs (AMD EPYC, Intel Xeon).", "DD-RSH-CAM band edges of the host in our DFT code (2 atoms): 105 s on 16 vCPUs (Intel Xeon).", "HSE06 single point of a reference in our DFT code, 2 runs (1 to 2 atoms): 15 to 20 s each on 8 vCPUs (AMD EPYC).", "r²SCAN+rVV10 single point, with a search for lower states, in our DFT code, 3 runs (54 atoms): 180 to 530 s each on 8 vCPUs (Intel Xeon).", "r²SCAN+rVV10 single point of a reference in our DFT code, 2 runs (1 to 2 atoms): 3 to 6 s each on 8 vCPUs (AMD EPYC)."]}